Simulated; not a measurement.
{"formula": "Sc3O", "space_group": "P6_322", "property": "phonon-limited electrical resistivity", "method": {"name": "An attempt at harmonic phonons and their coupling to each spin's electrons by linear response in PBEsol, without spin–orbit coupling", "program": "dft", "known_error": "It leaves out magnons and disorder of the spins, and in our tests it gave 0.24 to 0.79 times the measured resistivities of seven magnets that are ordered at 300 K, and Fe's current a polarisation of 21%, against 77% measured in a film (arXiv:2412.20531)."}, "notes": ["It's in PBEsol since we don't run r²SCAN's linear response on magnets.", "The remaining notes are on the crystal's structure and ground state.", "r²SCAN can give a metal moments that are too large, or that the real one lacks, and can choose the wrong order."], "values": {"resistivity_300K_microohm_cm": null}, "structure": {"cell": {"a": 5.584, "c": 5.264}, "sites": [["Sc", "6g", 0.3489, 0, 0], ["O", "2c", "1/3", "2/3", 0.25]], "relaxed_in": "r²SCAN", "starting_structure": "a calculated one, made by putting other elements into a structure from the Materials Project or the Crystallography Open Database and relaxing it with the learned potential PET-OMat"}, "ground_state": {"method": "r²SCAN", "program": "dft", "energy_above_hull_meV_per_atom": 33, "magnetic_order": "antiferromagnetic"}, "notes_on_the_results": {"notes": ["No value is given. PBEsol loses its moments, so the response would be of another state than the ground state's. Either state may be the real one."]}, "run_times": {"this_property": ["PBEsol single point, 2 runs (16 atoms): 15 s (48 k-points, spin-polarised) and 22 s (405 k-points) on 4 vCPUs (Intel Xeon).", "PBEsol single point (16 atoms, 405 k-points, spin-polarised): 21 s on 16 vCPUs (AMD EPYC).", "PBEsol relaxation (16 atoms, 196 k-points, spin-polarised, 8 steps): 19 s on 16 vCPUs (AMD EPYC).", "Together these used 13 vCPU-minutes."]}}